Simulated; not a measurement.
{"formula": "C12H12F6N2O4Si", "space_group": "P2_1/c", "property": "Bader charges", "method": {"name": "r²SCAN+rVV10, with Bader's analysis of the density", "program": "our DFT code", "known_error": "In our tests on over 100 crystals, our DFT code's and VASP's mean charges of an element differed by 0.01 e in the median, and by about 0.3 e at most, in perchlorates, where our DFT code's match a calculation with all the electrons."}, "notes": ["Sites are numbered by element in the order of the structure's list, and are given only where an element's atoms differ by 0.05 e or more.", "A Bader charge is not an oxidation state: in a salt it's usually smaller, and in an alloy it also counts how the atoms share the space.", "Our own script averages the atoms' charges, and gives any maximum of the density on a bond between two like atoms of a non-metal or metalloid to those atoms.", "The remaining notes are on the crystal's structure and ground state.", "In a crystal of molecules, the gap in r²SCAN+rVV10 was typically 35 to 45% narrower than by G₀W₀ in our tests."], "values": {"mean_charges_e": {"N": -1.36, "H": 0.32, "Si": 3.41, "C": 0.46, "O": -1.22, "F": -0.86}, "charges_of_unlike_sites_e": {"H1": 0.57, "H2": 0.68, "H3": 0.14, "H4": 0.18, "H5": 0.17, "H6": 0.16, "C1": 1.76, "C2": 0.49, "C3": 0.52, "C4": -0.02, "C5": 0.01, "C6": 0.03}, "mean_basin_volumes_Å3": {"N": 13.0, "H": 4.1, "Si": 2.3, "C": 9.1, "O": 16.7, "F": 14.6}}, "structure": {"cell": {"a": 9.161, "b": 7.715, "c": 12.83, "beta": 131.4}, "sites": [["N", "4e", 0.2538, 0.1834, 0.3582], ["H", "4e", 0.1201, 0.1425, 0.2663], ["H", "4e", 0.1558, 0.648, 0.0744], ["H", "4e", 0.237, 0.6958, 0.3109], ["H", "4e", 0.2968, 0.1777, 0.7442], ["H", "4e", 0.3618, 0.5923, 0.5414], ["H", "4e", 0.4489, 0.6173, 0.7997], ["Si", "2a", 0, 0, 0], ["C", "4e", 0.1773, 0.0033, 0.4675], ["C", "4e", 0.3156, 0.1242, 0.4801], ["C", "4e", 0.3628, 0.2168, 0.848], ["C", "4e", 0.3828, 0.7293, 0.4051], ["C", "4e", 0.4514, 0.6713, 0.5332], ["C", "4e", 0.499, 0.1681, 0.6022], ["O", "4e", 0.0235, 0.5351, 0.8548], ["O", "4e", 0.2453, 0.5566, 0.0885], ["F", "4e", 0.0424, 0.701, 0.5735], ["F", "4e", 0.0428, 0.5813, 0.3997], ["F", "4e", 0.2374, 0.0483, 0.1229]], "relaxed_in": "r²SCAN+rVV10", "starting_structure": "a measured one from the Crystallography Open Database"}, "ground_state": {"method": "r²SCAN+rVV10", "program": "our DFT code", "energy_above_hull_meV_per_atom": 172, "magnetic_order": "none"}, "notes_on_the_results": {"notes": ["The remaining notes are on the crystal's structure and ground state.", "Its volume ends 6% smaller than in the measured structure from which it began. The calculation leaves out thermal and zero-point expansion."]}, "run_times": {"this_property": ["Our DFT code, r²SCAN+rVV10 single point with Bader charges (74 atoms, 75 k-points): 37 s on 16 vCPUs (AMD EPYC)."]}}